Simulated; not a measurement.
{"formula": "Sr2EuAmO6", "space_group": "P2_1/c", "property": "relaxed structure and formation energy", "method": {"name": "r²SCAN", "program": "dft", "known_error": "On compounds of Pa to Cm in our tests, with or without rVV10, it missed over 50 measured formation enthalpies by 0.07 to 0.08 eV per atom and 147 volumes by 2.2% on average."}, "notes": ["DFT took every step of the relaxation. No distortion of lower symmetry was looked for, except any that an order of spins or orbitals brings, so the crystal may be unstable against one.", "The values with spin–orbit coupling rest on a further run, with no atom moved and the spins started along c. All the others leave it out. With Pa to Cm we haven't tested the coupling's effect on the formation energy against measurement, and it can differ much between functionals and between programs.", "The hull is built from a list of measured and predicted phases of these elements, in the same method. Most of those were relaxed by a learned potential and then loosely by DFT, which in a few left the potential's cell as it was.", "In our tests the cohesive energies of Th to Cm missed by up to 1 eV per atom.", "The density takes Am's mass number as 243.", "A label such as O1 counts that element's sites, in the structure's order.", "Our list of phases has no other structure of this formula, so none was compared.", "Nearly all the compounds of Am from which the hull is built are copies of like elements' compounds, so a missing competing phase is likelier than usual.", "r²SCAN puts Eu's filled 4f levels too high, which narrows the gap of a compound of divalent Eu or closes it, and its volume can be 5% too small. It also binds trivalent Eu too weakly, by about 0.6 eV for each Eu atom beyond its usual error, in our test against measurement.", "A partly filled 5f shell has several states in r²SCAN, and a calculation can end in one that is up to 0.1 eV per atom above the lowest, with another gap and another ranking of the magnetic orders. In our tests against measurement, r²SCAN bound trivalent americium too weakly, by about 0.8 eV for each Am atom, and tetravalent by 0.4. So it can make americium divalent where it really isn't.", "The moments on americium are the spins alone, without the orbital moment. In trivalent americium, the usual kind, the orbital moment cancels the spin, so americium may really have no moment.", "Americium has no stable isotope, so this crystal is radioactive.", "Its two gaps alone don't show whether spin–orbit coupling has inverted the bands.", "With spin–orbit coupling a gap in r²SCAN is usually too narrow, unless the bands are inverted, so it needn't be nearer the real one than the gap without.", "r²SCAN can choose the wrong magnetic order, or give one to a crystal that really has none."], "caution": "Some of these results are doubtful; see the notes after them.", "structure": {"cell": {"a": 5.962, "b": 6.094, "c": 10.385, "beta": 125.17}, "sites": [["Sr", "4e", 0.2357, 0.0461, 0.7487], ["Eu", "2a", 0, 0, 0], ["Am", "2d", 0.5, 0, 0.5], ["O", "4e", 0.1639, 0.1958, 0.4488], ["O", "4e", 0.2451, 0.7145, 0.4395], ["O", "4e", 0.3646, 0.0429, 0.2611]], "relaxed_in": "r²SCAN", "before_relaxation": {"source": "a guess, made by putting other elements into another crystal's structure, with its cell estimated from like compounds, by learned potentials and a fit to DFT's volumes", "space_group": "P2_1/c", "cell": {"a": 5.965, "b": 6.135, "c": 10.393, "beta": 124.9}, "sites": [["Sr", "4e", 0.2344, 0.048, 0.7481], ["Eu", "2a", 0, 0, 0], ["Am", "2d", 0.5, 0, 0.5], ["O", "4e", 0.1597, 0.1909, 0.4474], ["O", "4e", 0.2483, 0.7154, 0.4375], ["O", "4e", 0.3702, 0.0457, 0.2629]]}}, "values": {"formation_energy_eV_per_atom": -3.006, "energy_above_hull_meV_per_atom": 0, "cohesive_energy_eV_per_atom": 5.52, "band_gap_eV": 0.37, "gap_is_direct": false, "least_direct_gap_eV": 0.42, "density_g_per_cm3": 7.17, "volume_Å3_per_atom": 15.42, "magnetic_order": "ferromagnetic", "kind_of_order_is_decided_in_this_method": true, "net_moment_μB_per_formula_unit": 10.0, "formation_energy_with_spin_orbit_eV_per_atom": -3.071, "band_gap_with_spin_orbit_eV": 0.06, "dimensions_of_bonding": 3, "is_polar": false, "nearest_neighbours_Å": {"Am–O": 2.12, "Eu–O": 2.3, "Sr–O": 2.5}, "neighbours": {"Sr": "8 O at 2.50 to 3.09 Å [2 more O at 3.56 to 3.66 Å]", "Eu": "6 O (4 at 2.30 and 2 at 2.31 Å) [EuO₆ octahedron, angles 86 to 94°]", "Am": "6 O (2 at 2.12, 2 at 2.14 and 2 at 2.15 Å) [AmO₆ octahedron]", "O1": "1 Am at 2.12 Å, 1 Eu at 2.30 Å and 3 Sr (1 at 2.54, 1 at 2.83 and 1 at 3.03 Å)", "O2": "1 Am at 2.15 Å, 1 Eu at 2.30 Å and 3 Sr (1 at 2.51, 1 at 2.78 and 1 at 3.09 Å)", "O3": "1 Am at 2.14 Å, 1 Eu at 2.31 Å and 2 Sr at 2.50 and 2.60 Å"}, "shortest_distances_of_other_pairs_Å": {"Sr–Eu": 3.48, "Sr–Am": 3.49}, "lowest_mixture_of_other_formulas": [{"formula": "Sr4Am2O9", "space_group": "P2_1/c", "share_of_atoms": 0.75, "formation_energy_eV_per_atom": -2.936, "structure_is_by_analogy": true}, {"formula": "Eu2O3", "space_group": "Ia-3", "share_of_atoms": 0.25, "formation_energy_eV_per_atom": -3.137}], "energy_above_that_mixture_meV_per_atom": -20}, "notes_on_the_results": {"notes": ["Through its 8 O, Sr shares faces with 1 Eu and 1 Am, edges with 4 Sr, 2 Eu and 2 Am, and corners with 6 Sr, 1 Eu and 1 Am. Through its 6 O, Eu shares faces with 2 Sr, edges with 4 Sr, and corners with 2 Sr and 6 Am. Through its 6 O, Am shares faces with 2 Sr, edges with 4 Sr, and corners with 2 Sr and 6 Eu.", "The formation energy is relative to fcc Sr (ferromagnetic in r²SCAN, unlike the real metal; the moments lower that metal by about 8 meV per Sr atom), distorted bcc Eu (antiferromagnetic in r²SCAN), distorted double hcp Am (antiferromagnetic in r²SCAN, unlike the real metal) and O₂ molecules.", "The relaxed crystal is itself among the listed phases, one built by analogy with a form of Sr₂CaUO₆.", "Its Eu has a moment of about 6 μB, which marks it as trivalent, or nearly so. The real trivalent ion has no moment in its ground state, since its orbital moment, which is left out here, cancels its spin. r²SCAN also puts its one empty majority-spin 4f level at or just above the Fermi level, which closes any real gap or makes it far too narrow.", "The band gap is indirect, from the zone-boundary point k = (0.5, 0.5, −0.5) to a point near k = (0.11, 0.17, −0.28). Both edges of the gap belong to the majority spin. The least direct gap within one spin lies at the zone-boundary point k = (0.5, 0.5, −0.5). r²SCAN puts the filled 5f levels of americium too high and the empty ones too low, so the real gap may be much wider than r²SCAN's, as it was by 1.5 to 2 eV in our tests of three dioxides. Here k is in the reciprocal axes of the conventional cell."]}, "run_times": {"relaxation_and_ground_state": ["r²SCAN single point, 5 runs (20 atoms, spin-polarised): from 61 s (36 k-points, light settings) to 7.8 min (36 k-points) on 4 vCPUs (Intel Xeon), summing to 15 min.", "r²SCAN single point, 30 runs (spin-polarised): from 32 s (20 atoms, 36 k-points, light settings) to 12 min (20 atoms, 120 k-points) on 16 vCPUs (Intel Xeon), summing to 2.0 h.", "r²SCAN relaxation, 4 runs (20 atoms, 75 k-points, spin-polarised): from 4.1 min (6 steps) to 12 min (9 steps) on 16 vCPUs (Intel Xeon), summing to 30 min.", "r²SCAN relaxation, 3 runs (20 atoms, 75 k-points, spin-polarised): from 7.0 min (6 steps) to 13 min (7 steps) on 32 vCPUs (Intel Xeon), summing to 31 min.", "r²SCAN single point with band energies, 5 runs (20 atoms, spin-polarised): from 2.4 min (36 k-points, bands at 20 k-points) to 4.0 min (120 k-points, bands at 151 k-points) on 16 vCPUs (Intel Xeon), summing to 14 min.", "r²SCAN+SOC single point with band energies, 2 runs (20 atoms, 36 k-points): 12 min (bands at 20 k-points) and 37 min (with a search for the band edges over many further k-points) on 16 vCPUs (Intel Xeon).", "Together these used 75 vCPU-hours."]}}